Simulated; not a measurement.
{"formula": "Ho2CoIn8", "space_group": "P4/mmm", "property": "magnetic ground state among collinear orders", "method": {"name": "r²SCAN", "program": "our DFT code", "known_error": "On metals of V to Ni other than oxides and halides in our tests, it told rightly whether a magnet has a net moment or is an antiferromagnet in 82 of 96, made strong magnets' net moments 14% too large on average, and gave moments to 13 of 22 that have no magnetic order. Its competing phases and elements may have used any of our builds. Put on one zero, their energies agreed within 0.13 meV per atom in nine of ten, but about one magnetic run in fifty ended in another state."}, "notes": ["The moments are spins alone, and a site's is that within a sphere whose radius is about 0.4 of its atom's shortest bond.", "Ho is calculated as trivalent, with its 4f electrons held in the core, so their moment and levels are left out. Its PAW file is pslibrary's, regenerated with an added f projector that was set by agreement with VASP.", "Plain r²SCAN's moments in the antiferromagnetic metals that we tested were about right where the measured ones are large, but 1 to 2 μB too high where those are about 2 μB or less. Plain r²SCAN also gives moments, small or large, to many metals that have no magnetic order."], "caution": "Some of these results are doubtful; see the notes after them.", "values": {"magnetic_order_without_4f_moments": "antiferromagnetic", "kind_of_order_is_decided_in_this_method": false, "net_moment_without_4f_moments_μB_per_formula_unit": 0.0, "site_moments_without_4f_moments_μB": {"Co": [0.42, -0.42]}, "list_of_orders": [{"order": "the ground state's order (spins opposed in half of the Co–Co pairs at 4.55 Å and all at 12.04 Å)", "energy_meV_per_magnetic_atom": -3.2}, {"order": "spins opposed in all of the Co–Co pairs at 4.55 Å and none at 12.04 Å", "energy_meV_per_magnetic_atom": -0.7}, {"order": "spins opposed in all of the Co–Co pairs at 4.55 Å and all at 12.04 Å", "energy_meV_per_magnetic_atom": -0.6}, {"order": "no moments", "energy_meV_per_magnetic_atom": 0}]}, "structure": {"cell": {"a": 4.549, "c": 12.038}, "sites": [["Ho", "2g", 0, 0, 0.307], ["Co", "1a", 0, 0, 0], ["In", "2e", 0, 0.5, 0.5], ["In", "2h", 0.5, 0.5, 0.3065], ["In", "4i", 0, 0.5, 0.1192]], "relaxed_in": "r²SCAN", "starting_structure": "a calculated one from the Materials Project"}, "ground_state": {"method": "r²SCAN", "program": "our DFT code", "energy_above_hull_meV_per_atom": 0}, "notes_on_the_results": {"notes": ["By their coarse meshes of k-points, the list's energies can be several meV off.", "The magnetic order is undecided, since the lowest states are too close to rank with confidence. The values are for one of them. Spins are opposed in half of the Co–Co pairs at 4.55 Å and in all at 6.43 Å. The spins form alternating (101) layers, 4.3 Å apart. Only some starts reach its moments, and DFT often gives such a metal moments that the real one lacks, so this one's may not be real. In the real crystal, ordered 4f spins can induce such weak moments, and set their order.", "This is the lowest state found from eight collinear starts. The list's distances and energies, per Co, are from rougher runs with fewer k-points, on the structure relaxed from parallel spins. With the full k-points, and relaxed only where that promised a gain, this state lies 0.6 meV per Co below the state without moments. Relaxing this order promised next to no gain, so its structure is the one to which the parallel start relaxed."]}}